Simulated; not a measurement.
{"material": "amorphous B₅₂Si₄₈ oxide", "family": "silicate glasses and oxynitrides", "design": {"base": "B", "second": "Si", "second_percent": 48, "third": null, "third_percent": 0, "fourth": null, "fourth_percent": 0, "nitrogen": 0}, "nominal_atomic_percent": {"B": 18.98, "O": 63.5, "Si": 17.52}, "method": "One cell of this glass, which learned potentials quenched from the melt and DFT then relaxed. One cell's values scatter about the glass's. Springs kept the hot anions from pairing. So fast a quench leaves more disorder than a real glass has, and the composition may really crystallise or unmix. VASP then calculated the cells in r²SCAN+rVV10 at one k-point, without spin. A learned potential proposes how the ions follow a strain or a field, and directions in which it slides are pinned. That can leave one cell's modulus a fifth too high. The moduli are Voigt's averages, an upper bound. Neighbours are counted within 1.32 times the cation's usual distance to its three nearest anions, and their means are over the cations. The mean bond length averages each kind of bond's median. The formation energy is from the elements' crystals and molecules, with no correction. The electrons' responses are plain r²SCAN's. The spectrum is of independent electrons on a finer mesh, with the empty bands raised by HSE06's shift. Tauc's line is fitted where α is 30,000 to 200,000 per cm, and no gap is given where it ends well below the cells' lowest transitions. The index is at 633 nm, from ε∞ in a finite field, with that spectrum's dispersion.", "check_against_measurements": {"summary": "Against measurements on dense films and bulk glasses of oxides and oxynitrides, this method's mean error, and its root-mean-square error in a change, were: density 1% low and 5% (45 cases); Young's modulus 18% low and 21% (29 cases); index 1% high and 3% (34 cases); dielectric constant κ 3% low and 37% (76 cases); Tauc gap 13% low and 23% (31 cases, and 1 with no value). Over amorphous materials of all sorts, they were 1% high and 2% for 50 bond lengths, and 1% high and 13% for 53 coordination numbers. No formation energy or thermal conductivity was compared.", "properties": {"density": {"bar": "met", "least_change_taken_as_resolved": "12%"}, "Young's modulus": {"bar": "missed, with an error in a change of 21% (23% among films), against a bar of 11% and 64% for predicting no change", "least_change_taken_as_resolved": "26%"}, "refractive index": {"bar": "missed, with an error in a change of 4.1% among films, against a bar of 3.5% and 19% for predicting no change", "least_change_taken_as_resolved": "7%"}, "dielectric constant κ": {"bar": "missed, with an error in a change of 37% (45% among films), against a bar of 15% and 90% for predicting no change", "least_change_taken_as_resolved": "57%"}, "Tauc gap": {"bar": "missed, with an error in a change of 23%, against a bar of 9% and 39% for predicting no change", "least_change_taken_as_resolved": "26%"}, "mean bond length": {"bar": "missed, with an error in a change of 2.7% among films, against a bar of 2% and 22% for predicting no change", "least_change_taken_as_resolved": "4%"}, "mean coordination number": {"bar": "missed, with an error in a change of 13% (15% among films), against a bar of 10% and 69% for predicting no change", "least_change_taken_as_resolved": "17%"}}}, "atoms_in_the_cell": {"B": 20, "O": 66, "Si": 18}, "density_g_per_cm3": 2.074, "youngs_modulus_gpa": 41.185, "mean_coordination": 3.474, "mean_bond_length_angstrom": 1.503, "formation_energy_ev_per_atom": -2.778, "bulk_modulus_gpa": 21.834, "shear_modulus_gpa": 17.369, "failures": [], "structure_from_the_learned_potential": {"cubic_cell_side_angstrom": 11.271, "positions_angstrom": {"B": [[10.75, 1.911, 10.443], [8.039, 2.161, 1.215], [4.506, 7.729, 7.306], [10.635, 9.016, 8.854], [9.248, 4.36, 1.035], [0.245, 4.286, 3.508], [5.953, 2.12, 2.477], [2.457, 3.661, 4.279], [5.976, 7.93, 9.323], [9.585, 5.858, 2.806], [10.643, 3.763, 8.693], [6.866, 1.154, 8.757], [10.519, 6.127, 10.98], [1.031, 0.964, 1.026], [2.841, 6.399, 6.066], [8.151, 10.869, 1.225], [7.067, 4.309, 6.137], [1.122, 0.229, 7.988], [4.099, 9.293, 2.413], [9.332, 3.46, 6.641]], "O": [[2.114, 0.405, 0.43], [4.337, 9.637, 1.116], [5.885, 0.855, 2.964], [10.029, 7.202, 5.484], [2.219, 2.314, 4.154], [9.817, 1.045, 9.986], [8.506, 0.909, 1.471], [0.374, 8.962, 9.764], [9.474, 3.526, 8.001], [9.405, 7.201, 2.946], [8.726, 5.058, 2.092], [6.5, 4.156, 7.36], [10.268, 4.947, 0.332], [11.075, 3.04, 9.745], [5.094, 4.03, 9.497], [1.545, 0.761, 9.163], [10.711, 5.359, 3.389], [1.814, 6.817, 8.938], [6.26, 4.531, 5.054], [7.351, 10.147, 2.048], [1.739, 10.421, 7.441], [1.521, 4.575, 3.909], [3.704, 10.645, 10.013], [0.177, 0.755, 4.781], [3.628, 4.141, 4.784], [0.029, 0.808, 7.425], [5.986, 0.929, 7.743], [0.943, 0.755, 2.366], [7.126, 2.398, 9.271], [2.551, 4.287, 8.983], [2.976, 8.596, 2.761], [5.316, 2.153, 5.503], [11.122, 2.998, 3.263], [5.102, 8.486, 10.184], [8.4, 4.144, 5.925], [2.582, 8.347, 10.932], [7.122, 10.478, 4.661], [8.58, 6.609, 7.714], [7.225, 7.625, 9.778], [7.495, 0.07, 9.28], [9.565, 9.483, 4.227], [3.521, 2.071, 10.202], [2.589, 7.046, 4.907], [10.129, 2.614, 5.934], [6.743, 2.506, 1.43], [0.549, 8.231, 3.734], [3.889, 0.158, 6.346], [8.654, 10.278, 0.108], [0.087, 4.866, 8.308], [5.232, 3.114, 3.057], [2.395, 9.65, 5.069], [1.921, 5.571, 6.65], [9.167, 0.152, 5.998], [0.118, 1.704, 0.365], [8.902, 3.093, 0.707], [0.467, 6.715, 11.172], [3.843, 2.469, 7.648], [4.025, 6.596, 6.742], [9.62, 9.902, 8.984], [5.646, 7.587, 8.048], [9.599, 6.697, 10.141], [7.573, 5.013, 9.627], [10.646, 8.214, 7.756], [3.904, 8.944, 7.172], [5.036, 9.658, 3.35], [8.348, 8.948, 6.478]], "Si": [[10.259, 8.017, 4.084], [8.926, 10.983, 9.945], [6.352, 10.608, 3.245], [10.503, 1.047, 6.047], [3.004, 10.093, 6.489], [3.902, 9.273, 10.876], [6.612, 3.906, 8.949], [1.312, 7.706, 10.195], [2.117, 8.368, 4.119], [5.098, 3.489, 4.618], [4.759, 1.42, 6.818], [2.746, 0.652, 10.243], [9.373, 7.736, 6.861], [0.787, 1.705, 3.635], [8.534, 10.085, 5.333], [3.749, 3.228, 9.081], [8.232, 6.461, 9.299], [1.625, 5.372, 8.232]]}}, "structure_relaxed_by_dft": {"cubic_cell_side_angstrom": 11.248, "positions_angstrom": {"B": [[10.688, 1.805, 10.338], [8.017, 2.214, 1.154], [4.573, 7.53, 7.177], [10.484, 9.012, 8.752], [9.274, 4.384, 0.921], [0.282, 4.34, 3.531], [5.924, 2.178, 2.405], [2.493, 3.681, 4.295], [5.904, 7.863, 9.243], [9.625, 5.896, 2.707], [10.624, 3.835, 8.799], [6.818, 1.167, 8.815], [10.499, 6.2, 10.874], [0.968, 1.005, 1.055], [2.742, 6.377, 5.988], [8.156, 10.879, 1.258], [7.148, 4.094, 6.138], [1.296, 11.114, 8.08], [4.082, 9.287, 2.401], [9.369, 3.242, 6.865]], "O": [[2.129, 0.549, 0.508], [4.409, 9.499, 1.093], [5.828, 0.898, 2.85], [9.878, 7.18, 5.398], [2.201, 2.336, 4.254], [9.765, 0.98, 9.778], [8.451, 0.962, 1.467], [0.286, 9.037, 9.624], [9.407, 3.73, 8.136], [9.405, 7.237, 2.843], [8.785, 5.076, 1.997], [6.579, 4.179, 7.362], [10.271, 4.977, 0.186], [11.101, 2.949, 9.698], [5.072, 4.059, 9.434], [1.543, 0.634, 9.179], [10.77, 5.43, 3.288], [1.832, 6.928, 8.863], [6.387, 4.431, 5.04], [7.354, 10.158, 2.084], [2.172, 10.133, 7.72], [1.596, 4.598, 3.831], [3.821, 10.802, 10.122], [0.171, 0.73, 4.839], [3.672, 4.151, 4.811], [0.157, 0.085, 7.368], [6.027, 0.949, 7.725], [0.867, 0.893, 2.404], [7.094, 2.419, 9.305], [2.571, 4.373, 8.809], [2.911, 8.68, 2.757], [5.336, 2.138, 5.469], [11.048, 3.056, 3.496], [4.971, 8.524, 9.952], [8.411, 3.587, 5.953], [2.5, 8.547, 10.837], [7.052, 10.594, 4.662], [8.497, 6.596, 7.686], [7.151, 7.665, 9.758], [7.357, 0.08, 9.432], [9.453, 9.5, 4.206], [3.392, 2.209, 10.166], [2.577, 7.062, 4.834], [10.376, 2.387, 6.507], [6.724, 2.592, 1.369], [0.494, 8.302, 3.76], [3.966, 0.117, 6.297], [8.714, 10.277, 0.168], [0.077, 4.973, 8.497], [5.211, 3.157, 3.028], [2.337, 9.646, 5.141], [1.725, 5.659, 6.577], [9.13, 0.116, 6.06], [11.215, 1.522, 0.317], [8.902, 3.114, 0.618], [0.455, 6.818, 11.067], [3.856, 2.431, 7.618], [3.927, 6.437, 6.694], [9.378, 9.768, 8.949], [5.612, 7.299, 8.033], [9.539, 6.791, 10.097], [7.519, 5.062, 9.671], [10.54, 8.238, 7.63], [4.233, 8.808, 6.848], [4.993, 9.701, 3.346], [8.191, 8.907, 6.412]], "Si": [[10.174, 8.05, 4.039], [8.836, 10.912, 9.934], [6.305, 10.654, 3.225], [10.575, 0.816, 6.205], [3.189, 9.968, 6.473], [3.913, 9.332, 10.818], [6.611, 3.934, 8.954], [1.278, 7.833, 10.09], [2.067, 8.413, 4.12], [5.14, 3.49, 4.603], [4.794, 1.399, 6.787], [2.74, 0.74, 10.278], [9.245, 7.716, 6.788], [0.754, 1.742, 3.745], [8.432, 10.096, 5.33], [3.724, 3.284, 8.997], [8.169, 6.499, 9.283], [1.582, 5.474, 8.19]]}}, "run_times": ["melt and quench on the learned potential PET-MAD-S 1.6, 6 runs (96 to 104 atoms): 3,014 to 6,203 s each on 4 vCPUs (AMD EPYC, Intel Xeon).", "r²SCAN+rVV10 relaxation in VASP, 6 runs (96 to 104 atoms): 310 to 1,153 s each on 16 vCPUs (AMD EPYC, Intel Xeon).", "r²SCAN response to a field in VASP, 4 runs (96 to 104 atoms): 764 to 1,649 s each on 16 vCPUs (AMD EPYC, Intel Xeon).", "r²SCAN+rVV10 force constants in VASP, 4 runs (96 to 104 atoms): 373 to 848 s each on 16 vCPUs (AMD EPYC, Intel Xeon).", "r²SCAN+rVV10 elastic constants in VASP, 6 runs (96 to 104 atoms): 636 to 1,137 s each on 16 vCPUs (AMD EPYC, Intel Xeon).", "HSE06 levels in VASP, 4 runs (96 to 104 atoms): 110 to 167 s each on 16 vCPUs (AMD EPYC, Intel Xeon).", "r²SCAN optical spectrum in VASP, 4 runs (96 to 104 atoms): 297 to 465 s each on 16 vCPUs (AMD EPYC, Intel Xeon).", "r²SCAN response to a field in VASP (again, by damped steps, as the Born charges had missed their sum rule), 3 runs (96 to 104 atoms): 1,152 to 2,399 s each on 16 vCPUs (Intel Xeon)."]}